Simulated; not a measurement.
{"formula": "Cu2MnGaSe4", "space_group": "I-42m", "property": "band gap", "method": {"name": "HSE06, without phonons or spin–orbit coupling", "program": "dft", "known_error": "In our tests HSE06 and r²SCAN disagreed on which magnets are half-metals, as on Co₂MnSi and Co₂FeSi, and we have no test of one spin's gap against measurement."}, "notes": ["HSE06 exaggerates a metal's splitting of the spins, and can make a half-metal of one that really has no such gap, or no moments.", "The calculation keeps the crystal's symmetry, so it could miss a gap that needs orbitals or charges to order, or atoms to pair.", "The remaining notes are on the crystal's structure and ground state.", "Without a U, r²SCAN can turn an insulating sulfide or selenide with moments into a metal, as r²SCAN did GaV₄S₈ in our tests, though most such metals had no gap in HSE06 either.", "r²SCAN can give a metal moments that are too large, or that the real one lacks, and can choose the wrong order."], "caution": "The crystal's structure or ground state is in some doubt; see the notes after the results.", "values": {"band_gap_eV": 0.0, "gap_of_one_spin_eV": 2.38}, "structure": {"cell": {"a": 5.628, "c": 11.152}, "sites": [["Cu", "4d", 0, 0.5, 0.25], ["Mn", "2a", 0, 0, 0], ["Ga", "2b", 0, 0, 0.5], ["Se", "8i", 0.2445, 0.2445, 0.3703]], "relaxed_in": "r²SCAN", "starting_structure": "a calculated one from the Alexandria database"}, "ground_state": {"method": "r²SCAN", "program": "dft", "energy_above_hull_meV_per_atom": 12, "band_gap_eV": 0.0, "magnetic_order": "ferromagnetic"}, "notes_on_the_results": {"notes": ["It is a half-metal in HSE06: the minority spin has a gap of 2.38 eV, with the Fermi level about 0.3 eV above the gap's lower edge.", "In r²SCAN it is a half-metal too.", "The remaining notes are on the crystal's structure and ground state.", "The Mn ions lie on a symmetry axis and, by a rough count from the net moment, may have their d level partly filled. Uniform strains that split it led to no clearly lower state, but no run started from a Jahn–Teller distortion that alternates from ion to ion. So r²SCAN could have missed a gap that needs such a distortion, or an order of the orbitals or charges."]}, "run_times": {"this_property": ["HSE06 single point with band energies, 2 runs (8 atoms, 5×5×5 k-mesh, bands at 8 k-points, spin-polarised): 98 s to 2.0 min each on 16 vCPUs (AMD EPYC).", "PBEsol+U single point, 2 runs (8 atoms, 16 k-points, spin-polarised): 9 s each on 4 vCPUs (AMD EPYC).", "PBEsol+U search for the lowest filling of the orbitals (8 atoms, 16 k-points, spin-polarised, light settings): 10 s on 4 vCPUs (AMD EPYC).", "Together these used 59 vCPU-minutes."]}}